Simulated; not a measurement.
{"formula": "CuSiF6·4H2O", "space_group": "P2_1/c", "property": "relaxed structure and formation energy", "method": {"name": "r²SCAN+rVV10", "program": "dft", "known_error": "On molecular and organic crystals with hydrogen in our tests, none with a Hubbard U, it put 14 formation energies 0.1 eV per atom below their measured enthalpies, and made volumes 5% too small, on average. Its competing phases and elements may have used any of our builds. Put on one zero, their energies agreed within 0.13 meV per atom in nine of ten, but about one magnetic run in fifty ended in another state."}, "notes": ["The hull is built from a list of measured and predicted phases of these elements, in the same method. Most of those were relaxed by a learned potential and then loosely by DFT, which in a few left the potential's cell as it was.", "In our tests the cohesive energies of 22 transition metals missed by 0.4 eV per atom on average, and a compound carries its elements' errors in proportion.", "The formation energy leaves out zero-point energy, which matters with so much hydrogen.", "A label such as H1 counts that element's sites, in the structure's order.", "Without a U, the gap in r²SCAN+rVV10 of a compound with moments on an open d shell can be several times too narrow.", "r²SCAN+rVV10 can choose the wrong magnetic order, or give one to a crystal that really has none."], "caution": "Some of these results are doubtful; see the notes after them.", "structure": {"cell": {"a": 5.157, "b": 9.435, "c": 7.16, "beta": 105.68}, "sites": [["Cu", "2a", 0, 0, 0], ["H", "4e", 0.2457, 0.1224, 0.7826], ["H", "4e", 0.2189, 0.6432, 0.2854], ["H", "4e", 0.2167, 0.7329, 0.4666], ["H", "4e", 0.2433, 0.2227, 0.9554], ["Si", "2d", 0.5, 0, 0.5], ["O", "4e", 0.1103, 0.6644, 0.3749], ["O", "4e", 0.2578, 0.1232, 0.9213], ["F", "4e", 0.2462, 0.1028, 0.5374], ["F", "4e", 0.2971, 0.5614, 0.7929], ["F", "4e", 0.4025, 0.6369, 0.1223]], "relaxed_in": "r²SCAN+rVV10", "before_relaxation": {"source": "a measured one from the Crystallography Open Database", "space_group": "P2_1/c", "cell": {"a": 5.346, "b": 9.618, "c": 7.221, "beta": 105.23}, "sites": [["Cu", "2a", 0, 0, 0], ["H", "4e", 0.173, 0.117, 0.792], ["H", "4e", 0.222, 0.67, 0.256], ["H", "4e", 0.236, 0.714, 0.452], ["H", "4e", 0.272, 0.183, 0.958], ["Si", "2d", 0.5, 0, 0.5], ["O", "4e", 0.1239, 0.6585, 0.3786], ["O", "4e", 0.2398, 0.1251, 0.9196], ["F", "4e", 0.2696, 0.1051, 0.545], ["F", "4e", 0.2989, 0.5486, 0.7918], ["F", "4e", 0.392, 0.6334, 0.1114]]}}, "values": {"formation_energy_eV_per_atom": -1.838, "energy_above_hull_meV_per_atom": 0, "cohesive_energy_eV_per_atom": 4.06, "band_gap_eV": 1.98, "gap_is_direct": false, "least_direct_gap_eV": 1.99, "density_g_per_cm3": 2.75, "volume_Å3_per_atom": 8.39, "magnetic_order": "ferromagnetic", "kind_of_order_is_decided_in_this_method": false, "net_moment_μB_per_formula_unit": 1.0, "dimensions_of_bonding": 1, "is_polar": false, "nearest_neighbours_Å": {"H–O": 0.98, "Si–F": 1.67, "H–F": 1.69, "Cu–O": 1.95}, "neighbours": {"Cu": "4 O (2 at 1.95 and 2 at 1.96 Å) and 2 F at 2.31 Å [CuO₄F₂ octahedron, uneven bonds, angles 86 to 94°]", "H1 and H3": "1 O at 0.98 Å, facing 1 F at 1.76 to 1.77 Å (O–H···F 173 to 177°)", "H2 and H4": "1 O at 0.98 Å, facing 1 F at 1.69 to 1.75 Å (O–H···F 170 to 174°)", "Si": "6 F (2 at 1.67 and 4 at 1.71 Å) [SiF₆ octahedron]", "O1 and O2": "2 H at 0.98 Å (105 to 106° apart) and 1 Cu at 1.95 to 1.96 Å", "F1": "1 Si at 1.71 Å", "F2": "1 Si at 1.67 Å and 1 Cu at 2.31 Å (Si–F–Cu 145°)", "F3": "1 H at 1.69 Å (bonded to another atom) and 1 Si at 1.71 Å"}, "shortest_distances_of_other_pairs_Å": {"Cu–Si": 3.8}, "lowest_mixture_of_other_formulas": [{"formula": "CuSiF6·6H2O", "space_group": "P-1", "share_of_atoms": 0.867, "formation_energy_eV_per_atom": -1.657, "structure_is_from": "the Materials Project"}, {"formula": "CuSiF6", "space_group": "P-1", "share_of_atoms": 0.133, "formation_energy_eV_per_atom": -2.837, "structure_is_by_analogy": true}], "energy_above_that_mixture_meV_per_atom": -24}, "measured": ["Measured at 296 K: a = 5.330 Å, b = 9.600 Å, c = 7.180 Å and β = 105.16° (Chevrier and Goukassov, Acta Crystallographica C, 1996; COD 2005340). That crystal had deuterium in place of hydrogen. The relaxed volume is 5.4% smaller. In the measured cell, the relaxed fractional coordinates put every atom within 0.14 Å of its measured place.", "The calculation began from the structure of COD 1535662 (Troyanov et al., Zhurnal Neorganicheskoi Khimii 37, 380, 1992).", "Measured: density 2.56 g/cm³.", "Measured: density 2.535 g/cm³ (monoclinic).", "Measured: volume 8.87 Å³/atom (296 K, diffraction)."], "notes_on_the_results": {"notes": ["DFT reaches this structure both by itself and after a learned potential has taken the relaxation's first steps. No distortion of lower symmetry was looked for, except any that an order of spins or orbitals brings, so the crystal may be unstable against one.", "The lowest orders that were compared lie within 1 meV per magnetic atom of each other, so in this method the crystal would order only below about 10 K, if at all, unless other pairs of spins couple more strongly.", "Its volume ends 6% smaller than in the measured structure from which it began. The calculation leaves out thermal and zero-point expansion.", "Through its 4 O and 2 F, Cu shares corners with 2 Si. Through its 6 F, Si shares corners with 2 Cu.", "The strongest bonds, judged by their lengths, form chains, and the shortest contact between those is H–F at 1.69 Å. Between atoms other than H it is O–F at 2.66 Å.", "The formation energy is relative to fcc Cu, H₂ molecules, diamond Si, O₂ molecules and F₂ molecules.", "Another structure of this formula, one from the Materials Project in space group P2_1/c too but with its atoms arranged differently, lies 18 meV per atom above the crystal.", "The magnetic order is undecided, since the lowest states are too close to rank with confidence.", "The band gap is indirect, from Γ to the zone-boundary point k = (0.5, 0.5, −0.5). Both edges of the gap belong to the minority spin. The least direct gap within one spin lies at Γ. Here k is in the reciprocal axes of the conventional cell."]}, "run_times": {"relaxation_and_ground_state": ["The learned potential PET-MAD, first guess at the structure, which DFT may not use (40 atoms): 23 s on 4 vCPUs (AMD EPYC).", "r²SCAN+rVV10 single point, 13 runs (spin-polarised): from 4 s (40 atoms, 20 k-points, light settings) to 22 s (80 atoms, 12 k-points, light settings) on 16 vCPUs, summing to 2.2 min.", "r²SCAN+rVV10 single point (40 atoms, 20 k-points, light settings): 15 s on 4 vCPUs (Intel Xeon).", "r²SCAN+rVV10 relaxation, 6 runs (spin-polarised): from 12 s (40 atoms, 120 k-points, 2 steps) to 1.8 min (80 atoms, 60 k-points, 2 steps) on 16 vCPUs, summing to 3.6 min.", "r²SCAN+rVV10 single point with band energies, 2 runs (40 atoms, 120 k-points, spin-polarised): 36 s (bands at 32 k-points) and 55 s (bands at 77 k-points) on 16 vCPUs (Intel Xeon).", "Together these used 2.0 vCPU-hours."]}}